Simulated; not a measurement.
{"formula": "AgSbCl4", "space_group": "C2/c", "property": "spin–orbit splittings at the band edges", "method": {"name": "r²SCAN with spin–orbit coupling", "program": "dft", "known_error": "In our tests on 11 semiconductors with no atom heavier than tellurium, r²SCAN's split-off energies were typically 5% under the measured ones (in Carrier and Wei, arXiv:cond-mat/0403409), while its gaps are usually too narrow, and its spin splittings have had only one test against measurement (Sakano et al., arXiv:1205.3005)."}, "notes": ["The bands, and so the gap, were made self-consistent with spin–orbit coupling, with no atom moved.", "The crystal has an inversion, which with time reversal keeps every level twofold, so no band's spins are split.", "Coordinates of k are in the reciprocal axes of the conventional cell.", "The remaining notes are on the crystal's structure and ground state.", "r²SCAN+rVV10 puts Cu's and Ag's filled d levels too high, so such a compound's gap is typically 1 to 2 eV too narrow, and can close.", "With spin–orbit coupling a gap in r²SCAN+rVV10 is usually too narrow, so it needn't be nearer the real one than the gap without."], "values": {"r²SCAN_gap_without_the_coupling_eV": 2.77, "r²SCAN_gap_with_the_coupling_eV": 2.65, "valence_top_at": "zone-boundary point k = (0, 1, 0)", "conduction_bottom_at": "near k = (0.08, 1, −0.29)", "valence_spin_splitting_meV": 0, "valence_spin_splitting_coefficient_α_eV_Å": 0, "conduction_spin_splitting_meV": 0, "conduction_spin_splitting_coefficient_α_eV_Å": 0}, "structure": {"cell": {"a": 7.936, "b": 14.75, "c": 6.669, "beta": 126.6}, "sites": [["Ag", "4e", 0, 0.1607, 0.25], ["Sb", "4e", 0, 0.669, 0.25], ["Cl", "8f", 0.2233, 0.3142, 0.2472], ["Cl", "8f", 0.2403, 0.443, 0.7834]], "relaxed_in": "r²SCAN+rVV10", "starting_structure": "a calculated one from the Alexandria database"}, "ground_state": {"method": "r²SCAN+rVV10", "program": "dft", "energy_above_hull_meV_per_atom": 43, "magnetic_order": "none"}, "notes_on_the_results": {"notes": ["Without the coupling, neither edge is a threefold level that lies clear of the other bands, so no split-off energy is given."]}, "run_times": {"this_property": ["r²SCAN single point, 2 runs (12 atoms): 9 s (36 k-points) and 19 s (128 k-points) on 4 vCPUs (Intel Xeon).", "r²SCAN single point with band energies (12 atoms, 36 k-points, bands at 85 k-points): 10 s on 16 vCPUs (Intel Xeon).", "r²SCAN single point with band energies (12 atoms, 36 k-points, bands at 46 k-points): 20 s on 4 vCPUs (Intel Xeon).", "r²SCAN+SOC single point with band energies (12 atoms, 36 k-points, with a search for the band edges over many further k-points): 6 s on 16 vCPUs (AMD EPYC).", "Together these used 7.5 vCPU-minutes."]}}